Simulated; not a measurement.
{"material": "amorphous Si₄O₅N₂", "defect": "H in place of N", "method": "These results are calculated by density functional theory, in the hybrid HSE06 unless a key names another functional. The film is modelled by 6 periodic cells, with no surface, which were chosen from 32 for a low energy, a wide gap and few dangling bonds. First learned NEP potentials quenched them from the melt at about 4 K/ps and a chosen density, with springs against gas molecules, and the learned PET-MAD-S 1.6 annealed those. r²SCAN then aged each by keeping whichever of over 100 local disturbances lowered it, and r²SCAN+rVV10 relaxed it to zero stress. Plain r²SCAN then relaxed its atoms once more. Each site is a random N atom of a cell. The film only relaxes about the defect, and isn't melted or annealed with it, so an impurity that was there during growth may be bonded otherwise. Our plane-wave PAW DFT code relaxed each charge at fixed volume and spin, first in r²SCAN (500 eV) from distorted starts and from the neighbouring charges' structures, and then in HSE06 (450 eV) from the best of those, at the k-point (¼, ¼, ¼), with Γ too for the band edges. Spin–orbit coupling and zero-point motion are left out. Charged cells have Kumagai and Oba's correction, and vertical levels that of Gake et al., both in our own code, with the film's dielectric constants from perturbation theory in r²SCAN, at Γ in one to three of its cells.", "known_error": "In our tests, mostly on vacancies, H and main-group guests in oxides and nitrides, a site's thermodynamic level in HSE06 moved by 0.05 eV in VASP at the same structures (root mean square), by 0.2 in a cell four times as large, and by 0.2 with 60% more starts, which moved a mean of six sites by 0.1. Most hardly moved, and a few by 1 eV or more. Those starts moved HSE06's vertical levels by 0.4 eV, and formation energies in both HSE06 and r²SCAN by 0.2, apart from two sites in Si₃N₄. Where we compared them, HSE06's gaps of such cells lay from about 1.5 eV under measured ones (SiO₂ and AlN) to about 1 over (Nb₂O₅), so whether a level near an edge is in a real film's gap isn't settled.", "check_against_measurements": "We found no measured level of an identified defect in an amorphous nitride. In HSE06, eleven vertical levels in amorphous oxides were 0.9 eV from measured absorption, photoemission and detrapping energies (root mean square), which misses our bar of 0.6, though an absorption also has the attraction that these leave out. The error in a change was 1.2 eV, against 2.1 for predicting none. HSE06's thermodynamic levels in two silicate glasses failed against redox potentials in melts: under 80% of pairs were in order, and changes were worse than predicting none. A melt compensates each charge and these cells don't, and the errors follow the defect's charge, by about 1 eV for each unit.", "warnings": ["Some of these results are doubtful; see the notes after them."], "definitions": "A level is the Fermi level at which two relaxed charges are equal in energy, whatever barrier lies between them. A vertical level keeps the atoms of its first charge, and has no attraction between electron and hole. Each method's edges are its own highest filled and lowest empty levels of the same cell with nothing added. They can be tail states, and they and the film's own traps can lie on the miscoordinated atoms that a fast quench leaves. U is the level at which a charge gains an electron less that at which it loses one. It is given only at sites where every carrier is on or beside the defect, so its mean needn't be the difference of the mean levels. A carrier counts as spread if under about half of it lies in a sphere of 15 atoms' volume. So small a cell can't hold a shallow, hydrogen-like state. A state with no unpaired electron is spin-restricted. Each method has its own state of each charge, which is the lowest that it found, except that one with a spread carrier has to be 0.7 eV lower to count, and one with a carrier trapped elsewhere 0.5 eV. Charges that weren't tried can be lower, as the film itself can trap further carriers. A bond is any contact within 0.45 Å of the covalent radii's sum that no third atom bridges at over 80°. Formation energies have the Fermi level at the method's own valence edge, and exchange atoms with H₂ molecules and N₂ molecules. They leave out what the glass itself gained, where undoing the defect shows a gain. An atom's spin or share is that in its Voronoi cell.", "charges_tried": ["+2", "+1", "0", "−1"], "site": "2 of 6", "place_angstrom": [10.48, 3.26, 8.0], "bonds_of_the_N_that_was_there_in_r2scan": "Si at 1.68, Si at 1.72, Si at 1.73 Å", "the_host_cells_atoms_by_number_of_bonds_in_r2scan": {"N": {"3": 20}, "O": {"2": 50}, "Si": {"4": 40}}, "structure_before_relaxing_made_from_the_r2scan_host": {"lattice_angstrom": [[11.634, -0.256, 0.171], [-0.246, 10.845, -0.217], [0.17, -0.221, 11.274]], "positions_angstrom": {"N1": [8.32, 10.47, 7.7], "N2": [6.98, 2.44, 10.48], "N3": [9.08, 9.71, 2.35], "N4": [3.96, 1.21, 9.97], "N5": [8.33, 8.08, 0.65], "N6": [2.62, 1.89, 1.25], "N7": [1.81, 10.09, 5.14], "N8": [1.41, 1.36, 3.61], "N9": [5.89, -0.08, 9.21], "N10": [10.74, 10.32, 4.77], "N11": [5.42, 3.19, 5.36], "N12": [1.07, 9.55, 2.85], "N13": [8.21, -0.28, 4.99], "N14": [11.22, 9.08, 0.45], "N15": [10.86, 7.43, 2.22], "N16": [5.6, 4.95, 9.58], "N17": [10.18, 1.37, 3.58], "N18": [5.34, 3.08, 8.09], "N19": [-0.11, 7.8, 4.72], "O20": [5.24, 10.31, 4.9], "O21": [11.15, 0.43, 7.83], "O22": [4.52, 2.61, 2.85], "O23": [7.87, 3.74, 8.15], "O24": [1.38, 0.36, 10.49], "O25": [5.9, 7.86, 4.61], "O26": [11.75, 2.07, 5.91], "O27": [9.12, 4.36, 5.88], "O28": [1.71, 5.86, 5.17], "O29": [5.25, 1.02, 0.85], "O30": [6.88, 5.55, 5.53], "O31": [10.81, 0.75, 0.96], "O32": [8.95, 2.41, 1.3], "O33": [11.31, 6.09, 7.1], "O34": [4.63, 5.37, 6.89], "O35": [10.32, 8.5, 7.99], "O36": [0.43, 4.8, 9.52], "O37": [9.09, 1.88, 6.39], "O38": [10.16, 10.27, 9.82], "O39": [7.41, 8.49, 9.22], "O40": [11.44, 5.17, 3.67], "O41": [3.54, 6.33, 0.11], "O42": [1.93, 2.99, 10.53], "O43": [6.6, 1.35, 3.65], "O44": [4.68, 5.6, 4.21], "O45": [3.8, 8.44, 5.98], "O46": [1.3, 2.67, 8.06], "O47": [5.39, 4.92, 1.01], "O48": [9.62, 3.59, 10.44], "O49": [6.78, 3.88, 3.09], "O50": [9.83, 5.87, 9.06], "O51": [6.67, 6.44, 2.63], "O52": [2.02, 3.88, 3.31], "O53": [6.73, 1.18, 6.71], "O54": [2.93, 9.96, 7.92], "O55": [6.09, 7.11, 11.06], "O56": [4.26, 7.54, 2.4], "O57": [2.06, 6.27, 2.49], "O58": [3.76, 0.11, 2.95], "O59": [8.78, 6.82, 6.79], "O60": [7.9, 4.72, 0.89], "O61": [6.95, 9.66, 11.48], "O62": [6.14, 9.01, 7.02], "O63": [4.24, 1.04, 7.07], "O64": [9.13, 6.36, 4.19], "O65": [6.45, 9.67, 2.68], "O66": [0.09, 3.08, 1.82], "O67": [2.95, 4.62, 8.71], "O68": [2.01, 8.18, 0.84], "O69": [1.51, 8.06, 6.86], "Si70": [2.51, 9.27, 6.49], "Si71": [5.29, 8.89, 5.67], "Si72": [1.54, 2.6, 2.43], "Si73": [11.56, 1.11, 4.63], "Si74": [6.72, -0.16, 4.16], "Si75": [0.34, 9.4, 4.43], "Si76": [10.49, 4.37, 9.31], "Si77": [3.0, 7.06, 1.46], "Si78": [7.26, 8.17, 10.78], "Si79": [9.61, -0.23, 3.99], "Si80": [10.37, 1.9, 1.97], "Si81": [0.77, 6.97, 5.93], "Si82": [4.51, 4.57, 8.3], "Si83": [0.61, 8.67, 1.5], "Si84": [8.27, 3.31, 0.14], "Si85": [5.83, 2.75, 3.75], "Si86": [5.39, 4.93, 5.53], "Si87": [6.72, 4.99, 1.93], "Si88": [8.46, 5.8, 5.57], "Si89": [2.5, 1.51, 10.84], "Si90": [2.34, -0.09, 3.72], "Si91": [1.65, 3.8, 9.18], "Si92": [5.25, 5.72, 11.05], "Si93": [8.2, 0.55, 6.51], "Si94": [1.43, 5.33, 3.64], "Si95": [11.58, -0.48, 11.16], "Si96": [4.25, 0.28, 8.54], "Si97": [6.59, 3.53, 9.15], "Si98": [11.54, 2.0, 7.51], "Si99": [5.68, 1.1, 10.53], "Si100": [7.59, 9.44, 1.58], "Si101": [9.94, 10.1, 8.23], "Si102": [10.06, 6.89, 7.78], "Si103": [6.86, 9.72, 8.29], "Si104": [9.06, 3.33, 7.1], "Si105": [5.33, 6.9, 3.45], "Si106": [5.42, 2.12, 6.72], "Si107": [4.08, 1.36, 1.93], "Si108": [10.67, 6.61, 3.7], "Si109": [9.84, 8.48, 1.32], "H110": [10.48, 3.26, 8.0]}}, "gap_in_hse06_ev": 5.33, "gap_in_r2scan_ev": 4.35, "levels": [{"charges": "+2/+1", "above_valence_edge_in_hse06_ev": 1.8, "below_conduction_edge_in_hse06_ev": 3.53, "above_valence_edge_in_r2scan_ev": 0.99, "notes_on_hse06": ["Here the spin changes on the atoms beside the H, and hardly on the H itself."]}, {"charges": "+1/0", "above_valence_edge_in_hse06_ev": 0.76, "below_conduction_edge_in_hse06_ev": 4.56, "above_valence_edge_in_r2scan_ev": 0.16, "notes_on_hse06": ["Here the spin changes on the atoms beside the H, and hardly on the H itself."]}, {"charges": "0/−1", "above_valence_edge_in_hse06_ev": 5.1, "below_conduction_edge_in_hse06_ev": 0.22, "above_valence_edge_in_r2scan_ev": 4.3, "notes_on_hse06": ["Here a carrier lies mainly on the film's atoms beyond the defect's first neighbours at charge −1, in a trap that the film has anyway or that the defect made."]}, {"charges": "+2/0", "above_valence_edge_in_hse06_ev": 1.28, "below_conduction_edge_in_hse06_ev": 4.04, "above_valence_edge_in_r2scan_ev": 0.57}], "vertical_levels": [{"from_charge": "+2", "to_charge": "+1", "above_valence_edge_in_hse06_ev": 4.52, "below_conduction_edge_in_hse06_ev": 0.81}, {"from_charge": "+1", "to_charge": "+2", "above_valence_edge_in_hse06_ev": -0.84, "below_conduction_edge_in_hse06_ev": 6.17, "notes_on_hse06": ["Here it lies within the valence band."]}, {"from_charge": "+1", "to_charge": "0", "above_valence_edge_in_hse06_ev": 4.43, "below_conduction_edge_in_hse06_ev": 0.89}], "u_by_charge_in_hse06_ev": {"+1": -1.04}, "states_in_hse06": [{"charge": "+2", "unpaired_electrons": 0, "lowest_of_the_charges_tried_at_fermi_levels": "below 1.28 eV", "formation_energy_in_hse06_ev": 0.24, "formation_energy_in_r2scan_ev": 1.81, "correction_included_in_hse06_ev": 1.18, "bonds_of_the_added_H": "Si at 1.53 Å", "unpaired_electrons_tried_in_either_method": [0], "starts": {"HSE06": 1, "r²SCAN": 7}, "largest_force_ev_per_angstrom": 0.02, "relaxed_positions_of_atoms_that_moved_over_0.15_angstrom": {"N8": [1.48, 1.36, 3.46], "N13": [8.36, -0.02, 5.07], "N16": [5.3, 4.94, 9.63], "O20": [5.48, 10.4, 5.08], "O21": [11.23, 0.07, 7.62], "O23": [7.76, 3.94, 8.4], "O24": [1.49, 0.2, 10.54], "O26": [11.8, 2.0, 5.77], "O27": [8.84, 4.13, 5.91], "O36": [0.26, 4.81, 9.53], "O37": [9.59, 1.9, 7.1], "O42": [1.77, 2.79, 10.3], "O43": [6.66, 1.48, 3.76], "O46": [0.53, 2.76, 8.06], "O48": [9.53, 3.49, 10.32], "O50": [9.77, 6.06, 9.24], "O53": [7.32, 1.91, 6.79], "O54": [2.98, 10.09, 7.8], "O57": [2.03, 6.36, 2.61], "O59": [8.79, 6.61, 6.85], "O63": [4.7, 0.97, 7.02], "O64": [9.13, 6.22, 4.26], "O65": [6.5, 9.81, 2.78], "O67": [2.7, 4.39, 8.46], "Si73": [11.64, 1.08, 4.43], "Si74": [6.84, -0.03, 4.24], "Si76": [10.31, 4.54, 9.4], "Si82": [4.3, 4.56, 8.27], "Si91": [1.37, 3.72, 9.09], "Si93": [8.45, 0.61, 6.63], "Si97": [6.38, 3.62, 9.28], "Si98": [11.35, 1.61, 7.23], "Si104": [8.54, 3.25, 7.19], "Si106": [5.56, 2.28, 6.7], "H110": [10.1, 3.95, 8.0]}}, {"charge": "+1", "unpaired_electrons": 1, "carriers": "on or beside the defect", "formation_energy_in_hse06_ev": 2.04, "formation_energy_in_r2scan_ev": 2.79, "correction_included_in_hse06_ev": 0.3, "bonds_of_the_added_H": "Si at 1.44 Å", "atoms_with_most_spin": [{"atom": "Si76", "spin": 0.7, "from_the_added_atom_angstrom": 2.6, "bonds": "O at 1.63, O at 1.64, O at 1.67 Å"}], "unpaired_electrons_tried_in_either_method": [1], "starts": {"HSE06": 1, "r²SCAN": 14}, "largest_force_ev_per_angstrom": 0.018, "relaxed_positions_of_atoms_that_moved_over_0.15_angstrom": {"N13": [8.36, -0.04, 5.09], "N16": [5.34, 4.9, 9.61], "O20": [5.43, 10.39, 5.06], "O21": [11.21, 0.08, 7.65], "O23": [7.8, 3.89, 8.32], "O24": [1.49, 0.16, 10.56], "O27": [8.84, 4.11, 5.85], "O34": [4.48, 5.34, 6.91], "O36": [0.35, 4.89, 9.62], "O37": [9.53, 1.93, 7.12], "O42": [1.7, 2.75, 10.32], "O46": [0.45, 2.81, 8.08], "O50": [9.86, 6.15, 9.36], "O53": [7.04, 1.55, 6.76], "O59": [8.81, 6.48, 6.95], "O61": [6.82, 9.58, 11.58], "O63": [4.46, 0.99, 7.02], "O65": [6.51, 9.77, 2.82], "O67": [2.71, 4.31, 8.5], "Si73": [11.63, 1.07, 4.46], "Si74": [6.84, -0.04, 4.27], "Si76": [10.49, 5.0, 10.34], "Si82": [4.3, 4.47, 8.28], "Si88": [8.38, 5.67, 5.61], "Si91": [1.32, 3.72, 9.12], "Si93": [8.37, 0.65, 6.66], "Si97": [6.45, 3.59, 9.21], "Si98": [11.27, 1.63, 7.26], "Si101": [9.94, 9.93, 8.23], "Si104": [9.04, 3.59, 7.36], "H110": [10.28, 4.08, 7.9]}}, {"charge": "0", "unpaired_electrons": 0, "carriers": "on or beside the defect", "lowest_of_the_charges_tried_at_fermi_levels": "above 1.28 eV and below 5.10 eV", "formation_energy_in_hse06_ev": 2.8, "formation_energy_in_r2scan_ev": 2.95, "bonds_of_the_added_H": "Si at 1.46 Å", "shortest_new_or_shortened_unbridged_contacts_between_the_films_cations": ["Si76–Si104 at 2.29 Å"], "unpaired_electrons_tried_in_either_method": [0, 2], "starts": {"HSE06": 1, "r²SCAN": 19}, "largest_force_ev_per_angstrom": 0.02, "relaxed_positions_of_atoms_that_moved_over_0.15_angstrom": {"N13": [8.28, -0.12, 5.05], "O21": [11.41, -0.12, 7.66], "O23": [7.74, 3.82, 8.18], "O26": [11.74, 1.92, 6.0], "O35": [10.26, 8.37, 8.14], "O36": [0.27, 4.47, 9.07], "O37": [9.22, 1.95, 6.79], "O46": [1.53, 2.33, 7.94], "O48": [9.57, 3.45, 10.3], "O67": [2.85, 4.55, 8.58], "Si76": [10.29, 4.3, 9.11], "Si91": [1.61, 3.59, 8.99], "Si93": [8.29, 0.65, 6.6], "Si98": [11.76, 1.47, 7.56], "Si104": [9.1, 3.5, 7.32], "H110": [10.81, 2.06, 8.5]}}, {"charge": "−1", "unpaired_electrons": 1, "carriers": "some trapped elsewhere in the film", "lowest_of_the_charges_tried_at_fermi_levels": "above 5.10 eV", "formation_energy_in_hse06_ev": 7.9, "formation_energy_in_r2scan_ev": 7.25, "correction_included_in_hse06_ev": 0.41, "bonds_of_the_added_H": "Si at 1.46 Å", "shortest_new_or_shortened_unbridged_contacts_between_the_films_cations": ["Si76–Si104 at 2.31 Å"], "atoms_with_most_spin": [{"atom": "Si97", "spin": 0.41, "from_the_added_atom_angstrom": 4.5, "bonds": "O at 1.69, N at 1.80, N at 1.82, N at 1.85 Å"}, {"atom": "Si84", "spin": 0.11, "from_the_added_atom_angstrom": 3.9, "bonds": "O at 1.64, O at 1.66, O at 1.68, N at 1.82 Å"}, {"atom": "N2", "spin": 0.1, "from_the_added_atom_angstrom": 4.4, "bonds": "Si at 1.79, Si at 1.82, Si at 1.82 Å"}], "other_minima": [{"uncorrected_energy_over_this_in_hse06_ev": 0.59, "unpaired_electrons": 1, "carriers": "on or beside the defect"}], "unpaired_electrons_tried_in_either_method": [1], "starts": {"HSE06": 3, "r²SCAN": 13}, "largest_force_ev_per_angstrom": 0.04, "relaxed_positions_of_atoms_that_moved_over_0.15_angstrom": {"N16": [5.43, 5.0, 9.58], "O21": [11.41, -0.17, 7.63], "O23": [7.73, 3.74, 7.96], "O26": [11.76, 1.9, 5.98], "O35": [10.25, 8.33, 8.16], "O36": [0.29, 4.43, 8.98], "O37": [9.27, 1.9, 6.7], "O42": [1.85, 2.92, 10.4], "O46": [1.53, 2.25, 7.93], "O48": [9.66, 3.4, 10.29], "O67": [2.87, 4.46, 8.5], "Si76": [10.31, 4.24, 9.06], "Si84": [8.2, 3.33, -0.01], "Si91": [1.63, 3.54, 8.94], "Si97": [6.67, 3.66, 9.28], "Si98": [11.75, 1.42, 7.53], "Si101": [9.96, 9.92, 8.24], "Si104": [9.14, 3.46, 7.23], "H110": [10.8, 2.0, 8.47]}}], "notes_on_the_results": {"warnings": ["HSE06 often shares a hole between two O in silica, as at five of our six sites of Al there, where spin resonance finds it on one.", "In Si₃N₄, in both HSE06 and r²SCAN, a longer search lowered a few sites of defects in place of N by 2 eV or more, as the network rebonded about them, so these formation energies are the least settled."]}}